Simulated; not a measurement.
{"formula": "La6PN4", "space_group": "Cmcm", "property": "electric field gradients and quadrupole couplings", "method": {"name": "r²SCAN", "program": "dft", "known_error": "In our tests on 74 crystals, none a known magnet or with a U, 83 quadrupole couplings lay typically 10% from the measured ones, but small ones can be far off, and in four salts with nearly degenerate d orbitals Fe's Mössbauer splittings were mostly 1.6 to 3 times too large."}, "notes": ["The gradients are for atoms at rest. Vzz is the tensor's principal value of largest size. A coupling is the size of eQVzz/h, for the isotope's tabulated quadrupole moment Q (Stone, IAEA, INDC(NDS)-0833, 2021). A site's number counts its element's sites in the structure's order.", "The gradients are those of the magnetic state, whose order, uneven filling of the orbitals or slight distortion can give a site a gradient or an asymmetry that the structure's symmetry forbids. Where it makes a site's atoms differ, the largest is given. An NQR line leaves out the hyperfine field of that order, which would split it."], "caution": "Some of these results are doubtful; see the notes after them.", "values": {"sites": {"La1": {"Vzz_1e21_V_per_m2": -5.08, "asymmetry": 0.16, "isotope": "139La", "quadrupole_coupling_size_MHz": 25.3, "highest_NQR_line_MHz": 5.4}, "La2": {"Vzz_1e21_V_per_m2": -17.8, "asymmetry": 0.32, "isotope": "139La", "quadrupole_coupling_size_MHz": 88.5, "highest_NQR_line_MHz": 18.8}, "La3": {"Vzz_1e21_V_per_m2": 11.0, "asymmetry": 0.17, "isotope": "139La", "quadrupole_coupling_size_MHz": 54.9, "highest_NQR_line_MHz": 11.7}, "La4": {"Vzz_1e21_V_per_m2": 11.1, "asymmetry": 0.36, "isotope": "139La", "quadrupole_coupling_size_MHz": 55.1, "highest_NQR_line_MHz": 11.6}, "P": {"Vzz_1e21_V_per_m2": -2.24, "asymmetry": 0.05}, "N1": {"Vzz_1e21_V_per_m2": -0.81, "asymmetry": 0.28, "Vzz_axis": "towards a neighbouring La", "isotope": "14N", "quadrupole_coupling_size_MHz": 0.399, "highest_NQR_line_MHz": 0.326}, "N2": {"Vzz_1e21_V_per_m2": -1.28, "asymmetry": 0.12, "Vzz_axis": "towards a neighbouring La", "isotope": "14N", "quadrupole_coupling_size_MHz": 0.634, "highest_NQR_line_MHz": 0.494}}}, "structure": {"cell": {"a": 3.861, "b": 12.45, "c": 19.363}, "sites": [["La", "4a", 0, 0, 0], ["La", "4c", 0, 0.1529, 0.25], ["La", "8f", 0, 0.2783, 0.5784], ["La", "8f", 0, 0.454, 0.1517], ["P", "4c", 0, 0.8345, 0.25], ["N", "8f", 0, 0.0827, 0.1253], ["N", "8f", 0, 0.3587, 0.0397]], "relaxed_in": "r²SCAN", "starting_structure": "a calculated one from the Alexandria database"}, "ground_state": {"method": "r²SCAN", "program": "dft", "energy_above_hull_meV_per_atom": 8, "magnetic_order": "antiferromagnetic"}, "notes_on_the_results": {"notes": ["By Löwdin's projections, N1's p orbital along the axis of Vzz holds 1.39 electrons, and the two across it 1.37 each on average; N2's p orbital along the axis of Vzz holds 1.37 electrons, and the two across it 1.37 each on average. These counts move charge from anions to cations, so they compare only between sites with like neighbours, and to about 0.03 electron. In our tests an imbalance of under 0.2 electron followed the gradient poorly.", "At La1, La2, La3, La4 and P, a coarser mesh of k-points may change the gradient by up to a quarter, or by 0.04 × 10²¹ V/m² where it is small.", "The remaining notes are on the crystal's structure and ground state.", "Each spin is spread over several atoms or lies between them. The spin density's absolute value adds up to 0.70 μB per formula unit, and the moments within atomic spheres, without their signs, to 0.08. The state that counts as parallel spins has a net moment of 0.76 μB per formula unit. DFT often gives a metal weak moments that the real one lacks, so this one's may not be real."]}, "run_times": {"this_property": ["r²SCAN single point with electric field gradients, 2 runs (44 atoms, spin-polarised): 5.3 min (112 k-points) and 7.6 min (80 k-points) on 16 vCPUs (Intel Xeon).", "r²SCAN single point (44 atoms, 162 k-points, spin-polarised): 31 min on 16 vCPUs (Intel Xeon).", "Together these used 12 vCPU-hours."]}}